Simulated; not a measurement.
{"formula": "AcAsO", "space_group": "Cmcm", "property": "relaxed structure and formation energy", "method": {"name": "r²SCAN", "program": "dft", "known_error": "On oxides and halides in our tests, it missed measured formation enthalpies by 0.07 eV per atom and volumes by 1% on average."}, "notes": ["A learned potential took the relaxation's first steps, and DFT finished it. No distortion of lower symmetry was looked for, except any that an order of spins or orbitals brings, so the crystal may be unstable against one.", "The values with spin–orbit coupling rest on a further run, with no atom moved. All the others leave it out.", "The hull is built from a list of measured and predicted phases of these elements, in the same method. Most of those were relaxed by a learned potential and then loosely by DFT, which in a few left the potential's cell as it was.", "The states at the Fermi level are averaged over about 0.1 eV.", "The formation energy is relative to fcc Ac, black As (not its usual form) and O₂ molecules.", "Our list of phases has no other structure of this formula, so none was compared.", "Actinium has no stable isotope, so this crystal is radioactive."], "values": {"formation_energy_eV_per_atom": -2.518, "energy_above_hull_meV_per_atom": 0, "cohesive_energy_eV_per_atom": 5.6, "band_gap_eV": 0.0, "states_at_fermi_level_per_eV_per_atom": 0.18, "unenhanced_sommerfeld_coefficient_mJ_per_K2_per_mol_of_atoms": 0.42, "density_g_per_cm3": 7.93, "volume_Å3_per_atom": 22.19, "magnetic_order": "none", "formation_energy_with_spin_orbit_eV_per_atom": -2.516, "band_gap_with_spin_orbit_eV": 0.0, "states_at_fermi_level_with_spin_orbit_per_eV_per_atom": 0.18, "dimensions_of_bonding": 3, "is_polar": false, "nearest_neighbours_Å": {"As–As": 2.46, "Ac–O": 2.47}, "neighbours": {"Ac": "4 O (2 at 2.47 and 2 at 2.50 Å) and 4 As at 3.51 Å [2 more As at 3.66 Å]", "As": "2 As at 2.46 Å (121° apart) and 4 Ac at 3.51 Å", "O": "4 Ac (2 at 2.47 and 2 at 2.50 Å)"}, "shortest_distances_of_other_pairs_Å": {"Ac–Ac": 3.93}, "lowest_mixture_of_other_formulas": [{"formula": "Ac2O3", "space_group": "P-3m1", "share_of_atoms": 0.556, "formation_energy_eV_per_atom": -3.6, "structure_is_from": "the Materials Project"}, {"formula": "AcAs2", "space_group": "Cc", "share_of_atoms": 0.333, "formation_energy_eV_per_atom": -1.211, "structure_is_by_analogy": true}, {"formula": "As", "share_of_atoms": 0.111}], "energy_above_that_mixture_meV_per_atom": -115}, "structure": {"cell": {"a": 4.307, "b": 14.428, "c": 4.285}, "sites": [["Ac", "4c", 0, 0.1634, 0.25], ["As", "4c", 0, 0.458, 0.25], ["O", "4c", 0, 0.7473, 0.25]], "relaxed_in": "r²SCAN", "before_relaxation": {"source": "a calculated one from the Alexandria database", "space_group": "Cmcm", "cell": {"a": 4.26, "b": 14.433, "c": 4.426}, "sites": [["Ac", "4c", 0, 0.1645, 0.25], ["As", "4c", 0, 0.4622, 0.25], ["O", "4c", 0, 0.7506, 0.25]]}}, "notes_on_the_results": {"notes": ["Through its 4 As and 4 O, Ac shares faces with 4 Ac, edges with 4 Ac, and corners with 4 Ac.", "The relaxed crystal is itself among the listed phases, one from Alexandria.", "No lower state came from starting with parallel spins.", "Its electrons could fill whole bands, but these overlap the next by at least 0.83 eV."]}, "run_times": {"relaxation_and_ground_state": ["The learned potential PET-MAD, first guess at the structure, which DFT may not use (6 atoms): 14 s on 4 vCPUs (AMD EPYC).", "r²SCAN single point, 5 runs (6 atoms): from 13 s (280 k-points, light settings) to 45 s (280 k-points, spin-polarised, light settings) on 4 vCPUs (Intel Xeon 6975P-C), summing to 2.1 min.", "r²SCAN relaxation, 2 runs (6 atoms): 2.0 min (288 k-points, 9 steps) and 3.3 min (672 k-points, 7 steps) on 4 vCPUs (Intel Xeon 6975P-C).", "r²SCAN single point with band energies (6 atoms, 336 k-points, bands at 286 k-points): 38 s on 4 vCPUs (Intel Xeon 6975P-C).", "r²SCAN single point with density of states (6 atoms, 189 k-points, 1,512-point k-mesh for the density of states): 22 s on 4 vCPUs (Intel Xeon 6975P-C).", "r²SCAN+SOC single point with density of states (6 atoms, 189 k-points, 1,512-point k-mesh for the density of states): 2.8 min on 4 vCPUs (AMD EPYC 9R45).", "Together these used 46 vCPU-minutes."]}}